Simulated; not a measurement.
{"formula": "Na3YPa2Te6", "space_group": "C2/m", "property": "magnetic ground state among collinear orders", "method": {"name": "r²SCAN+rVV10", "program": "dft", "known_error": "On compounds of Ce, Yb and the actinides in our tests, it told rightly whether a magnet has a net moment or is an antiferromagnet in 29 of 41, and gave moments to 30 of 43 that have no magnetic order. Its competing phases and elements may have used any of our builds. Put on one zero, their energies agreed within 0.13 meV per atom in nine of ten, but about one magnetic run in fifty ended in another state."}, "notes": ["The moments are spins alone, and a site's is that within a sphere whose radius is about 0.4 of its atom's shortest bond.", "The values with spin–orbit coupling rest on a further run, with no atom moved and the spins started along c. All the others leave it out.", "Few compounds of Pa have been made, so a missing competing phase is likelier than usual.", "A partly filled 5f shell has several states in r²SCAN, and a calculation can end in one that is up to 0.1 eV per atom above the lowest, with another gap and another ranking of the magnetic orders. In our tests, r²SCAN's volumes for metals with moments on uranium, plutonium or americium ran from 6% too small to 15% too large.", "DFT can miss strong correlation in the 5f bands of protactinium, so the real states at the Fermi level may be quite different.", "r²SCAN+rVV10 can give a metal moments that are too large, or that the real one lacks, and can choose the wrong order."], "caution": "Some of these results are doubtful; see the notes after them.", "values": {"magnetic_order": "antiferromagnetic", "kind_of_order_is_decided_in_this_method": true, "net_moment_μB_per_formula_unit": 0.0, "site_moments_μB": {"Y": [0.12, -0.12], "Pa": [1.43, -1.43]}, "with_spin_orbit": {"sizes_of_spin_moments_μB": {"Pa": 1.31}}, "without_it_on_the_same_k_points": {"sizes_of_spin_moments_μB": {"Pa": 1.43}}, "list_of_orders": [{"order": "the ground state's order (spins opposed in none of the Pa–Pa pairs at 4.35 Å, none at 4.37 Å and all at 8.00 Å)", "energy_meV_per_magnetic_atom": -4.6}, {"order": "parallel spins", "energy_meV_per_magnetic_atom": 0}, {"order": "spins opposed in half of the Pa–Pa pairs at 4.35 Å, none at 4.37 Å and none at 8.00 Å", "energy_meV_per_magnetic_atom": 29}, {"order": "spins opposed in half of the Pa–Pa pairs at 4.35 Å, none at 4.37 Å and half at 8.00 Å", "energy_meV_per_magnetic_atom": 32}, {"order": "spins opposed in all of the Pa–Pa pairs at 4.35 Å, none at 4.37 Å and none at 8.00 Å", "energy_meV_per_magnetic_atom": 70}]}, "structure": {"cell": {"a": 7.552, "b": 13.076, "c": 8.004, "beta": 108.3}, "sites": [["Na", "2a", 0, 0, 0], ["Na", "4g", 0, 0.333, 0], ["Y", "2d", 0, 0.5, 0.5], ["Pa", "4h", 0, 0.1673, 0.5], ["Te", "4i", 0.2506, 0, 0.7411], ["Te", "8j", 0.2457, 0.3354, 0.7424]], "relaxed_in": "r²SCAN+rVV10", "starting_structure": "a calculated one from the Alexandria database"}, "ground_state": {"method": "r²SCAN+rVV10", "program": "dft", "energy_above_hull_meV_per_atom": 31}, "notes_on_the_results": {"notes": ["By their coarse meshes of k-points, the list's energies can be several meV off.", "The moments on protactinium are the spins alone, without the orbital moment, which opposes the spin and is usually as large or larger. The real moments on protactinium, and their order, may be quite different, and in many such metals they vanish.", "Spins are parallel out to 7.55 Å, and opposed in all of the Pa–Pa pairs at 8.00 Å and in none at 8.70 Å. The spins form alternating (001) layers, 7.6 Å apart.", "This is the lowest state found from 12 collinear starts. The list's distances and energies, per Pa, are from rougher runs with fewer k-points, on the structure relaxed from parallel spins. With the full k-points, and relaxed only where that promised a gain, this state lies 4.4 meV per Pa below parallel spins. Relaxing this order promised next to no gain, so its structure is the one to which the parallel start relaxed. The list leaves out further states, from +63 up."]}}